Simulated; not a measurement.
{"formula": "Sc3AgZn2", "space_group": "P4/mmm", "property": "orbital make-up of the electronic states", "method": {"name": "r²SCAN, with Löwdin's projections of the states", "program": "our DFT code", "known_error": "In our tests on 61 crystals, our DFT code and VASP agreed within 0.05 eV on a centre and 1 point on a share nine times in ten, but another choice of orbitals often changes a share by 10 to 60% of itself, and typically moves a centre by 0.1 eV, or by 0.3 for an early metal's d and 0.7 for a metal's p."}, "notes": ["Our DFT code projects the states on free atoms' orbitals, made orthogonal by Löwdin's method, and our own script averages over energy, so counts and shares are approximate.", "A shell's centre is the mean energy of the middle 80% of its filled states, over all its element's atoms, and its marks are the means around their 10% and 90% points. Its count includes its share of the bonds, so a formally empty shell has one too.", "In our tests against measurement (in arXiv:1505.05245 and arXiv:2007.11150), r²SCAN put the d states of Zn and Cd 1.6 to 3.2 eV too high.", "Energies are from the Fermi level, and states are counted down to −12 eV, or −17 for Sc 3d and Zn 3d. A shell may have gaps between its marks, so its centre is a mean and needn't be a level. Weight in a distant band can pull a mark far out, and the centre too.", "Densities of states are of both spins, and are converged to about 5%, except beside narrow peaks and in dips. Those at the Fermi level are averaged over about 0.1 eV, so beside a steep edge they take in its tail.", "The rest of the states lies in shells that aren't named, such as most elements' outer s, or in no orbital, as between the atoms. Most metals' empty p shells aren't projected on, so their neighbours' counts and shares take in part of that weight.", "The d shell of Sc is wide enough to take in part of the neighbours' states, so its weight in the filled states and at the Fermi level can be too high."], "values": {"filled_shells": {"Sc 3d": {"electrons_per_atom": 2.1, "centre_eV": -1.61, "lower_mark_eV": -4.9, "upper_mark_eV": -0.2}, "Ag 4d": {"electrons_per_atom": 9.7, "centre_eV": -5.37, "lower_mark_eV": -5.8, "upper_mark_eV": -4.7}, "Zn 3d": {"electrons_per_atom": 9.9, "centre_eV": -7.24, "lower_mark_eV": -7.4, "upper_mark_eV": -7.1}}, "states_at_the_fermi_level_per_eV_per_atom": 0.71, "mean_states_per_eV_per_atom_in_ranges_from_the_fermi_level": {"−1.5 to 0 eV": 0.63, "−0.3 to 0 eV": 0.68, "0 to 0.3 eV": 0.75, "0 to 1.5 eV": 0.92}, "shares_at_the_fermi_level_percent": {"Sc 3d": 74, "Ag 4d": 1, "Zn 3d": 1, "the rest": 24}, "states_at_the_fermi_level_per_eV_per_atom_of_its_element": {"Sc 3d": 1.06, "Ag 4d": 0.054, "Zn 3d": 0.019}}, "structure": {"cell": {"a": 3.353, "c": 10.109}, "sites": [["Sc", "1a", 0, 0, 0], ["Sc", "2g", 0, 0, 0.3265], ["Ag", "1d", 0.5, 0.5, 0.5], ["Zn", "2h", 0.5, 0.5, 0.1611]], "relaxed_in": "r²SCAN", "starting_structure": "a calculated one from the Alexandria database"}, "ground_state": {"method": "r²SCAN", "program": "our DFT code", "energy_above_hull_meV_per_atom": 0, "magnetic_order": "none"}, "notes_on_the_results": {"notes": ["Within 1.5 eV of the Fermi level the density of states, per eV and atom and averaged over about 0.1 eV, is highest (1.29) at +1.15 eV. Within 1.5 eV of the Fermi level it is lowest (0.38) at +0.80 eV."]}, "run_times": {"this_property": ["Our DFT code, r²SCAN single point with density of states (6 atoms, 484 k-points, 2,800-point k-mesh for the density of states): 31 s on 4 vCPUs (AMD EPYC)."]}}